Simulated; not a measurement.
{"formula": "Ag2ClF", "space_group": "Cmce", "property": "orbital make-up of the electronic states", "method": {"name": "r²SCAN, with Löwdin's projections of the states", "program": "our DFT code", "known_error": "In our tests on 61 crystals, our DFT code and VASP agreed within 0.05 eV on a centre and 1 point on a share nine times in ten, but another choice of orbitals often changes a share by 10 to 60% of itself, and typically moves a centre by 0.1 eV, or by 0.3 for an early metal's d and 0.7 for a metal's p."}, "notes": ["Our DFT code projects the states on free atoms' orbitals, made orthogonal by Löwdin's method, and our own script averages over energy, so counts and shares are approximate.", "A shell's centre is the mean energy of the middle 80% of its filled states, over all its element's atoms, and its marks are the means around their 10% and 90% points. Its count includes its share of the bonds, so a formally empty shell has one too.", "What a shell has below the lowest energy that is counted, as in the 2s bands of N, O and F, is left out, so its count can be short.", "Energies are from the valence-band top, and states are counted down to −12 eV. A shell may have gaps between its marks, so its centre is a mean and needn't be a level. Weight in a distant band can pull a mark far out, and the centre too.", "The shares of the highest filled and the lowest empty state are means over any states that are degenerate with them. Those within 0.3 eV can differ, since a flatter band nearby can outweigh that state.", "The remaining notes are on the crystal's structure and ground state.", "r²SCAN puts Cu's and Ag's filled d levels too high, so such a compound's gap is typically 1 to 2 eV too narrow, and can close."], "caution": "Some of these results are doubtful; see the notes after them.", "values": {"filled_shells": {"Ag 4d": {"electrons_per_atom": 9.9, "centre_eV": -2.08, "lower_mark_eV": -4.0, "upper_mark_eV": -0.8}, "Cl 3p": {"electrons_per_atom": 5.5, "centre_eV": -3.45, "lower_mark_eV": -5.0, "upper_mark_eV": -0.6}, "F 2p": {"electrons_per_atom": 5.7, "centre_eV": -3.74, "lower_mark_eV": -5.1, "upper_mark_eV": -1.1}}, "shares_within_0.3_eV_of_the_valence_band_top_percent": {"Ag 4d": 58, "Cl 3p": 27, "F 2p": 12, "the rest": 4}, "shares_within_0.3_eV_of_the_conduction_band_bottom_percent": {"Ag 4d": 11, "Cl 3p": 4, "F 2p": 3, "the rest": 82}, "shares_of_the_highest_filled_state_percent": {"Ag 4d": 58, "Cl 3p": 28, "F 2p": 10, "the rest": 4}, "shares_of_the_lowest_empty_state_percent": {"Ag 4d": 12, "F 2p": 2, "Cl 3p": 1, "the rest": 84}}, "structure": {"cell": {"a": 5.943, "b": 15.231, "c": 7.033}, "sites": [["Ag", "8e", 0.25, 0.1884, 0.25], ["Ag", "8f", 0, 0.0501, 0.7287], ["Cl", "8f", 0, 0.179, 0.9237], ["F", "8f", 0, 0.0801, 0.3884]], "relaxed_in": "r²SCAN", "starting_structure": "a calculated one from the Alexandria database"}, "ground_state": {"method": "r²SCAN", "program": "our DFT code", "energy_above_hull_meV_per_atom": 38, "magnetic_order": "none"}, "notes_on_the_results": {"notes": ["The rest of the states lies in shells that aren't named, such as most elements' outer s, or in no orbital, as between the atoms. At the conduction-band bottom it is so large that the named shells are a poor description. Most metals' empty p shells aren't projected on, so their neighbours' counts and shares take in part of that weight."]}, "run_times": {"this_property": ["Our DFT code, r²SCAN single point with density of states (16 atoms, 100 k-points, 800-point k-mesh for the density of states): 42 s on 16 vCPUs (Intel Xeon)."]}}